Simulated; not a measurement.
{"title": "GeH₄(g) + H* → GeH₃* + H₂(g), at a surface N atom on H-covered AlN(000-1)", "sort": "exchange with a surface group", "process": "epitaxy on AlN from the vapour, or its doping, pretreatment or contamination", "equation": "GeH₄(g) + H* → GeH₃* + H₂(g)", "surface": "H-covered AlN(000-1): the face that ends in N. Three top atoms in four bear H. The site is a surface N atom. In the equation, * marks a group on the surface.", "molecules": ["germane"], "series": [{"series": "exchange with a surface group, as the reaction changes (crystal: AlN; face: (000-1); cover of the other sites: H; at a surface N atom, with one top atom in four uncovered)", "what_changes": "the reaction", "here": "GeH₄(g) + H* → GeH₃* + H₂(g)"}, {"series": "exchange with a surface group, as the crystal changes (reaction: GeH₄(g) + H* → GeH₃* + H₂(g); face: (000-1); cover of the other sites: H; at a surface N atom, with one top atom in four uncovered)", "what_changes": "the crystal", "here": "AlN"}, {"series": "exchange with a surface group, as the face changes (reaction: GeH₄(g) + H* → GeH₃* + H₂(g); crystal: AlN; cover of the other sites: H)", "what_changes": "the face", "here": "(000-1), at a surface N atom, with one top atom in four uncovered"}], "method": {"slab": "The slab has 8 atomic layers, and was built at the bulk's r²SCAN+rVV10 lattice constants. Its lowest two layers are held, as is the underside's ending of H on three dangling bonds in four and NH₃ on the fourth. The top's reconstruction and cover were chosen, and weren't tested against others. For this record DFT relaxed all but the 45 held atoms of the slab's 126 (Al₄₈N₅₁H₂₇), in a periodic cell of 10.75 by 10.75 Å at 120° (1.00 nm²) that is 30 Å high. Any DFT that went into making the slab beforehand, as for its lattice constants, was done in our DFT code, another plane-wave PAW code.", "dft": "Plane-wave PAW DFT in VASP 6.6.1, with a cutoff of 500 eV, a 2×2 mesh of k-points shifted from Γ by 0.5 and 0.5 of a step, Gaussian smearing of 0.02 eV and a dipole correction. Each gas is one molecule in a box, at the same cutoff. The PAW datasets are VASP's Al, Ge_d, H_GW and N_GW_new, whose projectors are applied in real space on slabs. Structures were converged on r²SCAN+rVV10's own forces, to 0.03 eV/Å unless a doubt says otherwise, by our optimiser, in which a learned potential only chooses the next point. Each energy is then a single point from a fresh start, with its total moment held at a whole number. Where a closed shell on a slab had orbitals that polarise easily, or a narrow gap, a start with opposed moments was tried too, and a triplet if that won, if the gap was narrow or, in r²SCAN+rVV10, if one atom had filled and empty levels close together. A molecule with a small gap was tried at other total moments. Other methods began from r²SCAN+rVV10's moments, and on a slab kept an open shell's total. The lowest state is given, and that search can miss a lower one. The values in HSE06-D3(BJ), rev-vdW-DF2 and RPBE are such single points on r²SCAN+rVV10's structures, and not those methods' own minima or saddles. RPBE has no dispersion term, so can put a state that dispersion binds, as it does a large adsorbed molecule, far too high. Short launches in RPBE start each run, seed its spins, and print the charges of r²SCAN+rVV10's orbitals, which they then hold still. Their energies and forces, of which VASP can warn, aren't used.", "search": "Paths were searched with the potential PET-MAD (PET-MAD-S 1.6, learned from r²SCAN without spin), with D3(BJ) added. From 2 choices of reacting atoms it relaxed 128 poses with the bonds half made, tried to climb from 22 of them to saddles, and drove the bonds from 10 other starts, and found 11 paths, repeats included. The choices were of these sorts: the molecule's H atom bonds to the surface group's H atom, and the rest of the molecule stays on the surface; the molecule's Ge atom gives one of its own H atoms to the leaving group, and takes the surface's. 5 of the lowest paths were then tried in DFT. The record gives one that runs downhill from the gas if there is one, and otherwise the lowest, preferring those without side reactions. Each saddle has a negative curvature in DFT, and was followed down on both sides. A lower path, or another reaction altogether, may exist. Any barrier between the gas and the path's start wasn't searched for in DFT.", "zero_point_terms": "They are harmonic, from the vibrations of 10 atoms at and around the reacting bonds, with all the others held. Each is for r²SCAN+rVV10's own states, and needn't suit a method whose value is between others. DFT's are from central differences of 0.03 Å, which soften the turning of an X–H, so that a free H₂'s or HF's reads up to about 200i cm⁻¹. "}, "known_errors": ["This sort of step hasn't been checked against measurements. Where 17 of our saddles' energies from the gas were set against experiments, mostly for small molecules on silicon and metals, r²SCAN+rVV10 was off by 0.38 eV on average (70% of their mean size), and too low in 16. On the same structures the error was 0.30 eV (55%) in rev-vdW-DF2, 0.28 eV (51%) in RPBE. These checks, and any counts of repeated searches, are from calculations in our DFT code, another code. On our DFT code's structures for 81 cases, VASP's barriers and energies differed from that code's by a mean 0.016 eV in r²SCAN+rVV10 (1.4% of their mean size), by 0.009 eV or less in HSE06-D3(BJ) and RPBE (under 1%), and by 0.031 eV in rev-vdW-DF2 (3%). In the 38 quickest of 64 cases that were repeated whole, r²SCAN+rVV10's values differed by a median 0.013 eV (1%). But three of those searches ended with another path or site, and had values up to fourfold, or 1.5 eV, apart.", "In 94 random steps of this kind, a second search with two to four times the tries found a path more than 0.1 eV lower, or one with no barrier, in 6, where barriers averaged 1.0 eV. Six slower ones hadn't ended, and neither search can find a mechanism that wasn't among its routes.", "In our DFT code, a finer k-mesh moved barriers and reaction energies by under 0.01 eV on average (under 1%), and by 0.17 eV at most.", "Energies are electronic ones, extrapolated to no smearing, with no zero-point, thermal or entropy terms and no spin–orbit coupling. They hold for this slab and coverage, and the slab's size wasn't varied for this case."], "doubts": ["Some of these results are doubtful; see the notes after them."], "reacting_bonds": {"site_and_mechanism": "the molecule's Ge atom gives one of its own H atoms to the leaving group, and takes the surface's", "bonds_to_form": ["Ge127–N5", "Ge127–H125", "H129–H128"], "bonds_to_break": ["Ge127–H128", "Ge127–H129", "N5–H125"]}, "outcome": "Two saddles were found on the path.", "values": [{"quantity": "barrier", "definition": "The energy of saddle 2 less that of intermediate 2. It's the path's largest rise from a minimum to a later saddle.", "eV": {"r²SCAN+rVV10": 3.01, "HSE06-D3(BJ)": 3.18, "rev-vdW-DF2": 2.87, "RPBE": 2.82}, "agreement": "The slab's 3 methods with dispersion span 0.31 eV, or 10% of r²SCAN+rVV10's value.", "zero_point_term_to_add_eV": {"r²SCAN+rVV10": -0.14}}, {"quantity": "saddle's energy from the gas", "definition": "The energy of saddle 2 less that of the reactants apart. It's negative where the saddle lies below the gas's level.", "eV": {"r²SCAN+rVV10": 2.41, "HSE06-D3(BJ)": 2.45, "rev-vdW-DF2": 2.21, "RPBE": 2.83}, "agreement": "The slab's 3 methods with dispersion agree on the sign, and span 0.24 eV, or 10% of r²SCAN+rVV10's value. RPBE, without dispersion, has the same sign as r²SCAN+rVV10.", "zero_point_term_to_add_eV": {"r²SCAN+rVV10": -0.21}}, {"quantity": "reverse barrier", "definition": "The energy of saddle 2 less that of the path's end. It's the largest such rise on the way back from the path's end.", "eV": {"r²SCAN+rVV10": 2.5, "HSE06-D3(BJ)": 2.65, "rev-vdW-DF2": 2.3, "RPBE": 2.34}, "agreement": "The slab's 3 methods with dispersion span 0.35 eV, or 14% of r²SCAN+rVV10's value.", "zero_point_term_to_add_eV": {"r²SCAN+rVV10": -0.1}}, {"quantity": "adsorption energy", "definition": "The energy of the path's start less that of the reactants apart. It's negative where the gas binds, before it reacts. Only places near the reacting sites were searched.", "eV": {"r²SCAN+rVV10": -0.31, "HSE06-D3(BJ)": -0.44, "rev-vdW-DF2": -0.28, "RPBE": 0.11}, "agreement": "The slab's 3 methods with dispersion agree on the sign, and span 0.16 eV, or 52% of r²SCAN+rVV10's value. RPBE, without dispersion, has the opposite sign to r²SCAN+rVV10.", "zero_point_term_to_add_eV": {"r²SCAN+rVV10": 0.03}}, {"quantity": "reaction energy", "definition": "The energy of the products apart less that of the reactants apart. It's negative where the step releases energy. The surface after was relaxed from this path's end, and may not be in its lowest form.", "eV": {"r²SCAN+rVV10": 0.01, "HSE06-D3(BJ)": -0.07, "rev-vdW-DF2": 0.0, "RPBE": 0.49}, "agreement": "The slab's 3 methods with dispersion lie on both sides of zero, and span 0.08 eV.", "zero_point_term_to_add_eV": {"r²SCAN+rVV10": -0.18}}, {"quantity": "reaction energy before anything leaves", "definition": "The energy of the path's end less that of the reactants apart.", "eV": {"r²SCAN+rVV10": -0.09, "HSE06-D3(BJ)": -0.2, "rev-vdW-DF2": -0.09, "RPBE": 0.5}, "agreement": "The slab's 3 methods with dispersion agree on the sign, and span 0.11 eV. RPBE, without dispersion, has the opposite sign to r²SCAN+rVV10.", "zero_point_term_to_add_eV": {"r²SCAN+rVV10": -0.11}}, {"quantity": "desorption energy of what leaves", "definition": "The energy of the products apart less that of the path's end. It includes the surface's relaxation afterwards, and no barrier to it was searched for.", "eV": {"r²SCAN+rVV10": 0.1, "HSE06-D3(BJ)": 0.13, "rev-vdW-DF2": 0.1, "RPBE": 0.0}, "agreement": "The slab's 3 methods with dispersion agree on the sign, and span 0.03 eV.", "zero_point_term_to_add_eV": {"r²SCAN+rVV10": -0.07}}], "rate_constants": {"about": "log₁₀ of rates in s⁻¹ over one saddle at one site, by harmonic transition-state theory. Each takes its method's energies, and r²SCAN+rVV10's quantum vibrations of the atoms that the zero-point terms cover, with those under 50 cm⁻¹ raised to that. The spread is that of the methods with dispersion. It isn't the whole error, since tunnelling, other paths, anharmonic motion and the other atoms' entropy are left out. None is given where a barrier is too low for the theory, or from a molecule that the method binds by under 3kT. They haven't been checked against measurements, and aren't rates of growth or etching.", "tables": [{"of": "From the gas over saddle 2. It's for a free site and an ideal gas at 1 Torr, and holds while adsorbed molecules mostly desorb again. None is given where they would mostly fill the site.", "rates": [{"celsius": 1100, "log10_per_second": {"r²SCAN+rVV10": -2.1, "HSE06-D3(BJ)": -2.2, "rev-vdW-DF2": -1.3, "RPBE": -3.6}, "spread_in_decades": 0.9}, {"celsius": 1350, "log10_per_second": {"r²SCAN+rVV10": -0.6, "HSE06-D3(BJ)": -0.7, "rev-vdW-DF2": 0.0, "RPBE": -1.9}, "spread_in_decades": 0.7}, {"celsius": 1600, "log10_per_second": {"r²SCAN+rVV10": 0.5, "HSE06-D3(BJ)": 0.4, "rev-vdW-DF2": 1.1, "RPBE": -0.6}, "spread_in_decades": 0.7}]}, {"of": "From intermediate 2 over saddle 2. ", "rates": [{"celsius": 1100, "log10_per_second": {"r²SCAN+rVV10": 3.1, "HSE06-D3(BJ)": 2.5, "rev-vdW-DF2": 3.7, "RPBE": null}, "spread_in_decades": 1.2}, {"celsius": 1350, "log10_per_second": {"r²SCAN+rVV10": 4.8, "HSE06-D3(BJ)": 4.3, "rev-vdW-DF2": 5.3, "RPBE": null}, "spread_in_decades": 1.0}, {"celsius": 1600, "log10_per_second": {"r²SCAN+rVV10": 6.0, "HSE06-D3(BJ)": 5.6, "rev-vdW-DF2": 6.4, "RPBE": null}, "spread_in_decades": 0.8}]}]}, "notes": ["Where two minima follow each other on the path, the saddle between them wasn't located. They can differ in conformation or in bonding.", "HSE06-D3(BJ)'s exact exchange is on VASP's coarser grid (PRECFOCK = Fast). "], "states": {"about": "All of these are r²SCAN+rVV10's, unless a key names another method. An atom's number is its place in the cell, and a bonded neighbour is any atom within about 1.3 times the sum of the covalent radii, which at a saddle can be a mere contact. Energies count from the surface before the step, with any arriving gas far away. An imaginary wavenumber is from DFT's curvature along a direction that the optimiser's model gave, so its size is roughly a lower limit. Stiff vibrations are the harmonic ones above 1300 cm⁻¹, of the atoms around the reacting bonds alone. A slab's gap and edges are those of the whole thin slab at its k-points, surface states and underside included, so they aren't the material's own. Those points omit Γ, so they can overstate even the slab's gap, and serve only to compare states. Where a molecule has no bound empty level, its LUMO is a state of its box. The dipole is the whole cell's, and is positive where its positive end is on top. Bader's charges are from VASP's smooth valence density, in basins that critic2 found, and in tests lay up to 0.23 e from those of our DFT code (about 6% of Si's, and 10% of H's). ", "in_order": [{"state": "the surface before the step", "is": "a minimum", "lengths_Å": {"N5–H125": 1.02}, "stiff_vibrations_per_cm": [3413], "bonded_neighbours_Å": {"N5": "H125 1.02, Al18 1.89, Al19 1.91, Al15 1.91", "H125": "N5 1.02"}, "bader_charges_e": {"N5": -2.03, "H125": 0.4}, "gap_eV": {"r²SCAN+rVV10": 3.59, "HSE06-D3(BJ)": 4.11}, "band_edges_from_the_vacuum_eV": {"r²SCAN+rVV10": {"highest_filled": -4.29, "lowest_empty": -0.69}, "HSE06-D3(BJ)": {"highest_filled": -4.78, "lowest_empty": -0.67}}, "dipole_e_Å": 1.01}, {"state": "the arriving gas", "is": "a molecule of GeH₄", "lengths_Å": {"H129–H128": 2.49, "Ge127–H128": 1.52, "Ge127–H129": 1.52}, "stiff_vibrations_per_cm": [2158, 2172, 2174, 2178], "bonded_neighbours_Å": {"Ge127": "H128 1.52, H129 1.52, H130 1.52, H131 1.52", "H128": "Ge127 1.52", "H129": "Ge127 1.52"}, "bader_charges_e": {"Ge127": 1.25, "H128": -0.31, "H129": -0.31}, "homo_lumo_gap_eV": {"r²SCAN+rVV10": 8.41, "HSE06-D3(BJ)": 8.65}}, {"state": "the path's start", "is": "a minimum", "energy_eV": -0.31, "lengths_Å": {"Ge127–N5": 4.4, "Ge127–H125": 3.75, "H129–H128": 2.47, "Ge127–H128": 1.52, "Ge127–H129": 1.54, "N5–H125": 1.02}, "stiff_vibrations_per_cm": [2086, 2148, 2164, 2164, 3412], "bonded_neighbours_Å": {"N5": "H125 1.02, Al18 1.89, Al15 1.91, Al19 1.91", "H125": "N5 1.02", "Ge127": "H131 1.52, H130 1.52, H128 1.52, H129 1.54", "H128": "Ge127 1.52", "H129": "Ge127 1.54"}, "bader_charges_e": {"N5": -2.03, "H125": 0.41, "Ge127": 1.3, "H128": -0.33, "H129": -0.35, "sum over the atoms from the gas": -0.03}, "gap_eV": {"r²SCAN+rVV10": 3.44, "HSE06-D3(BJ)": 3.99}, "dipole_e_Å": 0.88}, {"state": "saddle 1", "is": "a saddle", "energy_eV": 1.48, "lengths_Å": {"Ge127–N5": 4.05, "Ge127–H125": 3.53, "H129–H128": 1.4, "Ge127–H128": 1.55, "Ge127–H129": 1.82, "N5–H125": 1.02}, "angles_deg": {"H128–Ge127–N5": 155, "H129–Ge127–N5": 118, "H125–N5–Ge127": 53, "H128–Ge127–H125": 144, "H129–Ge127–H125": 105, "N5–H125–Ge127": 114, "Ge127–H128–H129": 76, "Ge127–H129–H128": 56}, "imaginary_wavenumber_per_cm": 1149, "stiff_vibrations_per_cm": [2097, 2102, 2133, 3406], "bonded_neighbours_Å": {"N5": "H125 1.02, Al18 1.89, Al15 1.90, Al19 1.91", "H125": "N5 1.02", "Ge127": "H131 1.53, H130 1.53, H128 1.55, H129 1.82", "H128": "Ge127 1.55", "H129": "Ge127 1.82"}, "bader_charges_e": {"N5": -2.04, "H125": 0.42, "Ge127": 0.97, "H128": -0.14, "H129": -0.31}, "gap_eV": {"r²SCAN+rVV10": 3.37, "HSE06-D3(BJ)": 3.83}, "dipole_e_Å": 0.37}, {"state": "intermediate 1", "is": "a minimum", "energy_eV": -0.53, "lengths_Å": {"Ge127–N5": 3.86, "Ge127–H125": 3.39, "H129–H128": 0.74, "Ge127–H128": 3.08, "Ge127–H129": 3.22, "N5–H125": 1.03}, "other_bonds_since_the_reactants": "N1–Ge127 formed"}, {"state": "intermediate 2", "is": "a minimum", "energy_eV": -0.6, "lengths_Å": {"Ge127–N5": 3.57, "Ge127–H125": 3.07, "H129–H128": 0.75, "Ge127–H128": 5.19, "Ge127–H129": 4.86, "N5–H125": 1.03}, "stiff_vibrations_per_cm": [1766, 1780, 3378, 4244], "bonded_neighbours_Å": {"N5": "H125 1.03, Al18 1.89, Al19 1.89, Al15 1.91", "H125": "N5 1.03", "Ge127": "H130 1.60, H131 1.61, N10 2.06", "H128": "H129 0.75", "H129": "H128 0.75"}, "bader_charges_e": {"N5": -2.06, "H125": 0.43, "Ge127": 0.66, "H128": 0.01, "H129": -0.03}, "gap_eV": {"r²SCAN+rVV10": 3.73, "HSE06-D3(BJ)": 4.12}, "dipole_e_Å": 0.35, "other_bonds_since_the_reactants": "N10–Ge127 formed"}, {"state": "saddle 2", "is": "a saddle", "energy_eV": 2.41, "lengths_Å": {"Ge127–N5": 2.21, "Ge127–H125": 1.6, "H129–H128": 0.75, "Ge127–H128": 5.04, "Ge127–H129": 5.0, "N5–H125": 1.47}, "angles_deg": {"H128–Ge127–N5": 91, "H129–Ge127–N5": 97, "H125–N5–Ge127": 46, "H128–Ge127–H125": 74, "H129–Ge127–H125": 76, "N5–H125–Ge127": 92, "Ge127–H128–H129": 82, "Ge127–H129–H128": 89}, "imaginary_wavenumber_per_cm": 1287, "stiff_vibrations_per_cm": [1747, 2039, 2072, 4207], "bonded_neighbours_Å": {"N5": "Al18 1.90, Al15 1.93, Al19 1.94, Ge127 2.21", "H125": "Ge127 1.60", "Ge127": "H130 1.54, H131 1.55, H125 1.60, N5 2.21", "H128": "H129 0.75", "H129": "H128 0.75"}, "bader_charges_e": {"N5": -1.98, "H125": 0.1, "Ge127": 0.84, "H128": 0.06, "H129": -0.08}, "gap_eV": {"r²SCAN+rVV10": 2.86, "HSE06-D3(BJ)": 3.62}, "dipole_e_Å": 0.79}, {"state": "the path's end", "is": "a minimum", "energy_eV": -0.09, "lengths_Å": {"Ge127–N5": 1.87, "Ge127–H125": 1.53, "H129–H128": 0.75, "Ge127–H128": 4.87, "Ge127–H129": 4.78, "N5–H125": 2.79}, "stiff_vibrations_per_cm": [2093, 2119, 2126, 4211], "bonded_neighbours_Å": {"N5": "Ge127 1.87, Al18 1.90, Al19 1.92, Al15 1.93", "H125": "Ge127 1.53", "Ge127": "H125 1.53, H131 1.53, H130 1.54, N5 1.87", "H128": "H129 0.75", "H129": "H128 0.75"}, "bader_charges_e": {"N5": -2.12, "H125": -0.32, "Ge127": 1.46, "H128": 0.04, "H129": -0.06}, "gap_eV": {"r²SCAN+rVV10": 3.76, "HSE06-D3(BJ)": 4.29}, "dipole_e_Å": 0.89}, {"state": "the surface after the step", "is": "a minimum", "lengths_Å": {"Ge127–N5": 1.87, "Ge127–H125": 1.53, "N5–H125": 2.79}, "stiff_vibrations_per_cm": [2092, 2123, 2130], "bonded_neighbours_Å": {"N5": "Ge127 1.87, Al18 1.90, Al19 1.93, Al15 1.93", "H125": "Ge127 1.53", "Ge127": "H131 1.53, H125 1.53, H130 1.54, N5 1.87"}, "bader_charges_e": {"N5": -2.12, "H125": -0.33, "Ge127": 1.46}, "gap_eV": {"r²SCAN+rVV10": 3.65, "HSE06-D3(BJ)": 4.19}, "band_edges_from_the_vacuum_eV": {"r²SCAN+rVV10": {"highest_filled": -4.45, "lowest_empty": -0.8}, "HSE06-D3(BJ)": {"highest_filled": -4.95, "lowest_empty": -0.77}}, "dipole_e_Å": 0.91}, {"state": "the leaving gas", "is": "a molecule of H₂", "lengths_Å": {"H129–H128": 0.74}, "stiff_vibrations_per_cm": [4378], "bonded_neighbours_Å": {"H128": "H129 0.74", "H129": "H128 0.74"}, "bader_charges_e": {"H128": -0.03, "H129": 0.03}, "homo_lumo_gap_eV": {"r²SCAN+rVV10": 10.86, "HSE06-D3(BJ)": 11.47}}]}, "structures": {"about": "Positions in Å of the reacting groups and the atoms that hold them, with the vacuum along +z. The slab is periodic in its plane, so two bonded atoms may be printed a cell apart. The minima and saddles are r²SCAN+rVV10's.", "the path's start": "N5 1.79 3.10 16.33; Al15 0.93 1.50 15.76; Al18 3.58 3.10 15.73; Al19 0.93 4.71 15.77; H125 1.80 3.10 17.35; Ge127 1.80 -0.02 19.43; H128 1.10 -1.29 18.95; H129 1.80 -0.04 20.97; H130 3.25 0.00 18.97; H131 1.06 1.23 18.98", "saddle 1": "N5 1.79 3.10 16.33; Al15 0.92 1.51 15.76; Al18 3.58 3.11 15.74; Al19 0.93 4.71 15.77; H125 1.80 3.10 17.36; Ge127 1.72 -0.13 18.77; H128 1.24 -0.96 19.99; H129 1.89 0.14 20.57; H130 3.25 -0.09 18.83; H131 1.01 1.22 18.84", "saddle 2": "N5 1.81 3.08 16.40; Al15 0.91 1.50 15.73; Al18 3.59 3.11 15.74; Al19 0.93 4.70 15.79; H125 2.05 2.14 17.51; Ge127 1.82 3.29 18.59; H128 6.75 2.25 18.71; H129 6.56 1.89 19.34; H130 2.73 4.53 18.65; H131 0.40 3.87 18.74", "the path's end": "N5 1.79 3.11 16.39; Al15 0.93 1.50 15.76; Al18 3.58 3.10 15.74; Al19 0.93 4.71 15.76; H125 1.22 1.79 18.78; Ge127 1.78 3.11 18.26; H128 6.57 2.38 18.73; H129 6.31 2.09 19.38; H130 3.21 3.28 18.78; H131 0.93 4.28 18.77"}, "notes_on_the_results": {"doubts": ["Another proposed path, which might be lower, came to nothing in DFT. The path has a hump, at which no saddle was found.", "The barrier counts from intermediate 2, in which a bond has already changed, and which lies 0.29 eV below the whole adsorbed gas."]}, "run_times": ["relaxations with the learned potential PET-MAD and D3(BJ) (126 atoms): 33 s on 8 vCPUs (AMD EPYC).", "search for the step's paths with the learned potential PET-MAD and D3(BJ) (131 atoms): 6,097 s on 16 vCPUs (AMD EPYC).", "r²SCAN+rVV10 relaxation in VASP, with the learned potential PET-MAD choosing the steps, 5 runs (126 to 131 atoms): 439 to 995 s each on 32 vCPUs (AMD EPYC).", "r²SCAN+rVV10 single point in VASP, after a rough start in RPBE, 11 runs (126 to 131 atoms): 367 to 1,611 s each on 32 vCPUs (AMD EPYC, Intel Xeon).", "r²SCAN+rVV10 relaxation of a molecule in VASP, with the learned potential PET-MAD choosing the steps, 2 runs (2 to 5 atoms): 49 to 126 s each on 8 vCPUs (AMD EPYC, Intel Xeon).", "r²SCAN+rVV10 single point of a molecule in VASP, after a rough start in RPBE, 2 runs (2 to 5 atoms): 96 to 117 s each on 8 vCPUs (AMD EPYC).", "r²SCAN+rVV10 search for saddles and their ends in VASP, with the learned potential PET-MAD choosing the steps (131 atoms): 63,977 s on 32 vCPUs (Intel Xeon).", "rev-vdW-DF2 single point of a molecule in VASP, after a rough start in RPBE, 2 runs (2 to 5 atoms): 32 to 62 s each on 8 vCPUs (AMD EPYC).", "RPBE single point of a molecule in VASP, after a rough start in RPBE, 2 runs (2 to 5 atoms): 18 to 32 s each on 8 vCPUs (AMD EPYC).", "HSE06-D3(BJ) single point of a molecule in VASP, after a rough start in RPBE, 2 runs (2 to 5 atoms): 22 to 39 s each on 8 vCPUs (AMD EPYC).", "rev-vdW-DF2 single point in VASP, after a rough start in RPBE, 7 runs (126 to 131 atoms): 283 to 1,369 s each on 16 vCPUs (AMD EPYC, Intel Xeon).", "RPBE single point in VASP, after a rough start in RPBE, 7 runs (126 to 131 atoms): 221 to 793 s each on 16 vCPUs (AMD EPYC, Intel Xeon).", "HSE06-D3(BJ) single point in VASP, after a rough start in RPBE, 7 runs (126 to 131 atoms): 1,529 to 3,956 s each on 32 vCPUs (AMD EPYC, Intel Xeon).", "r²SCAN+rVV10 force constants by finite differences in VASP, 7 runs (126 to 131 atoms): 3,511 to 9,484 s each on 32 vCPUs (AMD EPYC, Intel Xeon).", "r²SCAN+rVV10 force constants by finite differences in VASP, 2 runs (2 to 5 atoms): 252 to 943 s each on 8 vCPUs (AMD EPYC)."]}